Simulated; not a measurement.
{"formula": "SrCaZrTiO6", "space_group": "F-43m", "property": "refractive index and optical absorption", "method": {"name": "r²SCAN by independent particles, moved to HSE06's gap, without excitons, local fields, phonons or spin–orbit coupling", "program": "dft", "known_error": "In our tests on 54 crystals with direct gaps over 1.2 eV, it missed the refractive index measured below the gap by 3% on average, while Abbe numbers were about a quarter too high, and absorption near the edge was often only half the measured."}, "notes": ["The onsets share the error of HSE06's gap. In our tests on 35 oxides of early transition metals to which it gave over 4 eV, HSE06's gap was always wider than the measured one, mostly an edge of absorption, by 1.0 eV on average.", "The remaining notes are on the crystal's structure and ground state.", "The gap in r²SCAN is typically 20 to 30% too narrow, by our tests."], "structure": {"cell": {"a": 8.005}, "sites": [["Sr", "4a", 0, 0, 0], ["Ca", "4b", 0.5, 0.5, 0.5], ["Zr", "4c", 0.25, 0.25, 0.25], ["Ti", "4d", 0.75, 0.75, 0.75], ["O", "24g", 0.5074, 0.25, 0.25]], "relaxed_in": "r²SCAN", "starting_structure": "a calculated one from the Materials Project"}, "values": {"refractive_index_at_long_wavelengths": 2.08, "electronic_permittivity": 4.33, "refractive_index_at_589_nm": 2.14, "abbe_number": 27, "onset_of_direct_absorption_at_1_per_μm_eV": 4.43, "onset_above_band_gap_eV": 0.42, "onset_of_direct_absorption_at_10_per_μm_eV": 4.74, "direct_absorption_at_589_nm_per_μm": 0, "efficiency_of_an_ideal_solar_cell_0.5_μm_thick_by_direct_absorption_percent": 0.0}, "ground_state": {"method": "r²SCAN", "program": "dft", "energy_above_hull_meV_per_atom": 86, "magnetic_order": "none"}, "notes_on_the_results": {"notes": ["Every transition is moved up by 1.08 eV, which makes the least direct gap 4.02 eV, as in HSE06. That is also its band gap.", "The transition across r²SCAN's least direct gap, at Γ, is forbidden or nearly so: its Kane energy 2|p|²/m is under 0.01 eV. The first transition at that point whose mean Kane energy is 1 eV or more lies 0.41 eV higher.", "Direct absorption that is under 1 per μm, but can still matter in a thick piece, begins at the least direct gap of 4.02 eV.", "Up to 11 eV, the mean ε₂, smoothed by 0.1 eV, has peaks of 5.8 at 5.9 eV, 7.4 at 7.8 eV and 4.3 at 9.8 eV."]}, "run_times": {"this_property": ["HSE06 single point (10 atoms, 4×4×4 k-mesh): 8 s on 16 vCPUs (AMD EPYC).", "r²SCAN single point with independent-particle optics (10 atoms, 5×5×5 k-mesh, 89 bands, k·p interpolation between the k-points): 35 s on 4 vCPUs (AMD EPYC).", "r²SCAN single point with independent-particle optics (10 atoms, 5×5×5 k-mesh, 1 k-point for the optics, 36 empty bands): 10 s on 4 vCPUs (AMD EPYC).", "Together these used 5.1 vCPU-minutes."]}}